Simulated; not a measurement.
{"formula": "Ta4FeP", "space_group": "P4/mcc", "property": "phonon-limited electrical resistivity", "method": {"name": "An attempt at harmonic phonons and their coupling to each spin's electrons by linear response in PBEsol, without spin–orbit coupling", "program": "dft", "known_error": "It leaves out magnons and disorder of the spins, and in our tests it gave 0.24 to 0.79 times the measured resistivities of seven magnets that are ordered at 300 K, and Fe's current a polarisation of 21%, against 77% measured in a film (arXiv:2412.20531)."}, "notes": ["It's in PBEsol since we don't run r²SCAN's linear response on magnets.", "The remaining notes are on the crystal's structure and ground state.", "A real form can lie above another if it is made at high pressure or temperature. DFT can also misrank two forms, as r²SCAN puts rutile above anatase, and hcp Co above bcc.", "r²SCAN puts the magnetic metals Cr, Fe and Co too low in energy beside many of their compounds, so one that has been made can seem unstable, most of all where that element is among its competing phases.", "r²SCAN can give a metal moments that are too large, or that the real one lacks, and can choose the wrong order."], "caution": "The crystal's structure or ground state is in some doubt; see the notes after the results.", "structure": {"cell": {"a": 6.153, "c": 4.949}, "sites": [["Ta", "8m", 0.159, 0.3335, 0], ["Fe", "2a", 0, 0, 0.25], ["P", "2c", 0.5, 0.5, 0.25]], "relaxed_in": "r²SCAN", "starting_structure": "a calculated one from the Materials Project"}, "values": {"resistivity_300K_microohm_cm": null}, "ground_state": {"method": "r²SCAN", "program": "dft", "energy_above_hull_meV_per_atom": 148, "magnetic_order": "antiferromagnetic", "kind_of_order_is_decided_in_this_method": false}, "notes_on_the_results": {"notes": ["No value is given. PBEsol loses its moments, so the response would be of another state than the ground state's. Either state may be the real one.", "The remaining notes are on the crystal's structure and ground state.", "The crystal lies 148 meV per atom above another structure of this formula, one from our own calculations in space group P4/nbm.", "The magnetic order is undecided, since the lowest states are too close to rank with confidence."]}, "run_times": {"this_property": ["PBEsol single point, 2 runs (24 atoms): 17 s (24 k-points, spin-polarised) and 40 s (250 k-points) on 4 vCPUs (Intel Xeon).", "PBEsol single point (24 atoms, 250 k-points, spin-polarised): 12 s on 16 vCPUs (AMD EPYC).", "PBEsol relaxation (24 atoms, 108 k-points, 6 steps): 7 s on 16 vCPUs (AMD EPYC).", "Together these used 8.9 vCPU-minutes."]}}